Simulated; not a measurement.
{"formula": "Ag2MgSnSe4", "space_group": "I-42m", "property": "surface energy and band edges", "of": {"face": "(0 0 1)", "termination": "half a plane of Ag, with 2 Se at 1.59 Å beneath it as cut"}, "method": {"name": "r²SCAN+rVV10 on a slab, with HSE06 for the band edges that are marked so", "program": "dft", "known_error": "In our tests on ten faces, ionisation energies were on average 0.4 eV off in HSE06 and 0.8 in r²SCAN, and up to 1.1 and 1.7 too low (MgO), and seven faces' affinities 0.3 and 0.4 eV off on average, and up to 0.9 and 1.2; the surface energy is untested."}, "notes": ["The cut leaves half of one plane on each side, and a face that ends in a whole plane can have very different values.", "The cut breaks 11.5 Ag–Se (2.63 Å) bonds per nm², for the two new faces together.", "The slab is bare and stoichiometric. A learned potential (PET-OMat) chose its cut and starting positions, from which r²SCAN+rVV10 relaxed it, with its middle held. A reconstruction may have been missed.", "The values leave out spin–orbit coupling.", "The remaining notes are on the crystal's structure and ground state.", "r²SCAN+rVV10 puts Cu's and Ag's filled d levels too high, so such a compound's gap is typically 0.6 to 1.1 eV too narrow, and can close."], "caution": "Some of these results are doubtful; see the notes after them.", "values": {"surface_energy_J_per_m2": 0.34, "ionisation_energy_eV": 5.25, "electron_affinity_eV": 4.81, "ionisation_energy_hse06_eV": 5.57, "electron_affinity_hse06_eV": 4.55, "gap_at_face_eV": 0.44, "tensile_surface_stress_averaged_over_directions_N_per_m": 0.2, "outer_atoms_move_out_from_slab_middle_A": {"Ag": -1.3}}, "structure": {"cell": {"a": 5.906, "c": 12.373}, "sites": [["Ag", "4d", 0, 0.5, 0.25], ["Mg", "2a", 0, 0, 0], ["Sn", "2b", 0, 0, 0.5], ["Se", "8i", 0.2475, 0.2475, 0.3788]], "relaxed_in": "r²SCAN+rVV10", "starting_structure": "a calculated one, made by putting other elements into a structure from the Materials Project or the Crystallography Open Database and relaxing it with the learned potential PET-OMat", "slab": {"atoms": 32, "thickness_A": 24.7, "surface_cell": {"a": 5.91, "b": 5.91, "gamma": 90.0}}}, "ground_state": {"method": "r²SCAN+rVV10", "program": "dft", "energy_above_hull_meV_per_atom": 32, "magnetic_order": "none"}, "notes_on_the_results": {"notes": ["Relaxing moves Ag atoms by up to 1.3 Å, so the values are of a face that has rearranged, and may no longer end as it was cut.", "The remaining notes are on the crystal's structure and ground state.", "Another structure of this formula, one from Alexandria in space group I-4, lies 13 meV per atom below the crystal."]}, "run_times": {"this_property": ["The learned potential PET-OMat, first guess at the structure, which DFT may not use (8 atoms): 8 s on 4 vCPUs (AMD EPYC).", "The learned potential PET-OMat, screening and relaxations of candidate slabs, 3 runs (at most 128 atoms): from 76 s (1 face) to 3.1 min (13 faces) on 16 vCPUs, summing to 6.2 min.", "r²SCAN+rVV10 relaxation in a fixed cell (24 atoms, 16 k-points, cell with vacuum, 5 steps): 58 s on 4 vCPUs (Intel Xeon 6975P-C).", "r²SCAN+rVV10 relaxation in a fixed cell, 6 runs (cell with vacuum): from 34 s (32 atoms, 16 k-points, 4 steps) to 2.2 min (48 atoms, 8 k-points, 10 steps) on 16 vCPUs (AMD EPYC), summing to 8.0 min.", "r²SCAN+rVV10 single point, 5 runs: from 23 s (24 atoms, 9 k-points, cell with vacuum) to 1.7 min (24 atoms, 25 k-points, cell with vacuum) on 4 vCPUs, summing to 4.0 min.", "r²SCAN+rVV10 single point, 14 runs: from 18 s (32 atoms, 6 k-points, cell with vacuum) to 6.1 min (96 atoms, 25 k-points, cell with vacuum) on 16 vCPUs (AMD EPYC), summing to 20 min.", "r²SCAN+rVV10 single point with band energies, 3 runs (cell with vacuum): from 52 s (32 atoms, 25 k-points, bands at 28 k-points) to 3.0 min (64 atoms, 12 k-points, bands at 17 k-points) on 16 vCPUs (AMD EPYC), summing to 6.2 min.", "r²SCAN+rVV10 single point with band energies, 2 runs (8 atoms, bands at 1 k-point): 11 s (75 k-points) and 13 s (5×5×5 k-mesh) on 4 vCPUs (AMD EPYC).", "HSE06 single point with band energies (8 atoms, 75 k-points, bands at 1 k-point): 24 s on 16 vCPUs (AMD EPYC).", "HSE06 single point, 2 runs (cell with vacuum): 54 s (24 atoms, 9 k-points) and 1.9 min (32 atoms, 6 k-points) on 16 vCPUs (AMD EPYC).", "Together these used 12 vCPU-hours.", "These runs were for 5 cuts of its faces together."]}}